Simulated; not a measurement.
{"series": "on hydroxylated α-Al₂O₃(0001), with 15.3 bridging OH per nm²: M(iPr-amd)₂ binds at O–H and loses iPr-amd as HiPr-amd", "what_changes": "the central atom M", "about": "These values are gathered from the members' own records, and the series may have further members that aren't given here. A pair of members is compared in the methods that have both. The methods disagree on it if two put it in opposite orders, each by more than any stated margin, and it's otherwise too close to tell if one is within that margin. Signs are counted likewise. A percentage is null where the mean size is within the margin. Agreement between methods doesn't show that they're right.", "quantities": [{"quantity": "the barrier from the lowest earlier minimum on the surface to the saddle, in eV", "methods_and_checks": ["Plane-wave PAW DFT on slabs in the DFT code, with no zero-point terms. A learned potential proposed the structures, r²SCAN+rVV10 converged them, and any other method is a single point on those. This sort of step missed our check against measurements. Against 4 measured apparent activation energies, of silanes with silica's OH and of water with Al–CH₃, with zero-point terms added, r²SCAN+rVV10 was off by 0.27 eV on average (31% of their mean size), and too low in 2. On the same structures the error was 0.26 eV (30%) in HSE06-D3(BJ), 0.28 eV (33%) in rev-vdW-DF2, 0.48 eV (56%) in RPBE. Of 5 differences over 0.3 eV between those cases, r²SCAN+rVV10 had the right sign in 3, and was off by 0.45 eV (55%) on average. One reference was measured in supercritical CO₂, and one is our slope through two measured rates. No barrier of a metal precursor, or on a nitride, was checked. As a rough test of energies, one molecule's ligand exchanges in r²SCAN+rVV10 released this share of a whole cycle's measured heat, which includes the film's condensation: 72% for Al₂O₃. RPBE has no dispersion term, so can put a state that dispersion binds, as it does a large adsorbed molecule, far too high. The methods' agreement is therefore also counted without it."], "members": [{"member": "Co", "note": "Its own record lists a doubt. Its largest rise ends at a product far above its lowest.", "r²SCAN+rVV10": 0.44, "HSE06-D3(BJ)": 0.55, "rev-vdW-DF2": 0.62, "RPBE": 1.17, "ωB97M-V": 0.48}, {"member": "Fe", "note": "Its own record lists a doubt.", "r²SCAN+rVV10": 0.31, "HSE06-D3(BJ)": 0.34, "rev-vdW-DF2": 0.28, "RPBE": 0.54, "ωB97M-V": 0.44}, {"member": "Mn", "note": "Its own record lists a doubt.", "r²SCAN+rVV10": 0.39, "HSE06-D3(BJ)": 0.4, "rev-vdW-DF2": 0.41, "RPBE": 0.79, "ωB97M-V": 0.4}, {"member": "Ni", "note": "Its own record lists a doubt. Its path starts with a bond already parted, so its barrier may be only a later part's. Its largest rise ends at a product far above its lowest.", "r²SCAN+rVV10": 0.6, "HSE06-D3(BJ)": 0.52, "rev-vdW-DF2": 1.36, "RPBE": 1.62, "ωB97M-V": 0.49}], "agreement": {"margin": 0.03, "all methods but RPBE": {"on_each_member's_sign": {"agree": 4, "disagree": 0}, "on_each_pair's_order": {"agree": 4, "disagree": 1, "too_close_to_tell": 1}}, "all methods": {"on_each_member's_sign": {"agree": 4, "disagree": 0}, "on_each_pair's_order": {"agree": 4, "disagree": 1, "too_close_to_tell": 1}}, "HSE06-D3(BJ) against r²SCAN+rVV10": {"on_each_member's_sign": {"agree": 4, "disagree": 0}, "on_each_pair's_order": {"agree": 5, "disagree": 0, "too_close_to_tell": 1}, "mean_difference": 0.0175, "mean_absolute_difference_as_percent_of_the_mean_size": 13.2, "mean_absolute_difference_in_changes_between_members_as_percent_of_their_mean_size": 64.1}, "rev-vdW-DF2 against r²SCAN+rVV10": {"on_each_member's_sign": {"agree": 4, "disagree": 0}, "on_each_pair's_order": {"agree": 6, "disagree": 0}, "mean_difference": 0.233, "mean_absolute_difference_as_percent_of_the_mean_size": 56.9, "mean_absolute_difference_in_changes_between_members_as_percent_of_their_mean_size": 275.0}, "ωB97M-V against r²SCAN+rVV10": {"on_each_member's_sign": {"agree": 4, "disagree": 0}, "on_each_pair's_order": {"agree": 4, "disagree": 1, "too_close_to_tell": 1}, "mean_difference": 0.0175, "mean_absolute_difference_as_percent_of_the_mean_size": 16.7, "mean_absolute_difference_in_changes_between_members_as_percent_of_their_mean_size": 81.5}, "RPBE against r²SCAN+rVV10": {"on_each_member's_sign": {"agree": 4, "disagree": 0}, "on_each_pair's_order": {"agree": 6, "disagree": 0}, "mean_difference": 0.595, "mean_absolute_difference_as_percent_of_the_mean_size": 136.8, "mean_absolute_difference_in_changes_between_members_as_percent_of_their_mean_size": 293.5}}}, {"quantity": "the largest rise on the whole way from the reactants to the products, any desorption included, in eV", "methods_and_checks": ["Plane-wave PAW DFT on slabs in the DFT code, with no zero-point terms. A learned potential proposed the structures, r²SCAN+rVV10 converged them, and any other method is a single point on those. This sort of step missed our check against measurements. Against 4 measured apparent activation energies, of silanes with silica's OH and of water with Al–CH₃, with zero-point terms added, r²SCAN+rVV10 was off by 0.27 eV on average (31% of their mean size), and too low in 2. On the same structures the error was 0.26 eV (30%) in HSE06-D3(BJ), 0.28 eV (33%) in rev-vdW-DF2, 0.48 eV (56%) in RPBE. Of 5 differences over 0.3 eV between those cases, r²SCAN+rVV10 had the right sign in 3, and was off by 0.45 eV (55%) on average. One reference was measured in supercritical CO₂, and one is our slope through two measured rates. No barrier of a metal precursor, or on a nitride, was checked. As a rough test of energies, one molecule's ligand exchanges in r²SCAN+rVV10 released this share of a whole cycle's measured heat, which includes the film's condensation: 72% for Al₂O₃. RPBE has no dispersion term, so can put a state that dispersion binds, as it does a large adsorbed molecule, far too high. The methods' agreement is therefore also counted without it."], "members": [{"member": "Co", "note": "Its own record lists a doubt. Its largest rise ends at a product far above its lowest.", "r²SCAN+rVV10": 1.18, "HSE06-D3(BJ)": 1.19, "rev-vdW-DF2": 1.1, "RPBE": 3.1, "ωB97M-V": 1.28}, {"member": "Fe", "note": "Its own record lists a doubt.", "r²SCAN+rVV10": 0.95, "HSE06-D3(BJ)": 0.97, "rev-vdW-DF2": 0.77, "RPBE": 2.65, "ωB97M-V": 1.14}, {"member": "Mn", "note": "Its own record lists a doubt.", "r²SCAN+rVV10": 1.12, "HSE06-D3(BJ)": 1.16, "rev-vdW-DF2": 0.95, "RPBE": 2.49, "ωB97M-V": 1.28}, {"member": "Ni", "note": "Its own record lists a doubt. Its path starts with a bond already parted, so its barrier may be only a later part's. Its largest rise ends at a product far above its lowest.", "r²SCAN+rVV10": 1.33, "HSE06-D3(BJ)": 1.21, "rev-vdW-DF2": 1.89, "RPBE": 2.71, "ωB97M-V": 1.35}], "agreement": {"margin": 0.03, "all methods but RPBE": {"on_each_member's_sign": {"agree": 4, "disagree": 0}, "on_each_pair's_order": {"agree": 4, "disagree": 0, "too_close_to_tell": 2}}, "all methods": {"on_each_member's_sign": {"agree": 4, "disagree": 0}, "on_each_pair's_order": {"agree": 3, "disagree": 2, "too_close_to_tell": 1}}, "HSE06-D3(BJ) against r²SCAN+rVV10": {"on_each_member's_sign": {"agree": 4, "disagree": 0}, "on_each_pair's_order": {"agree": 4, "disagree": 0, "too_close_to_tell": 2}, "mean_difference": -0.0125, "mean_absolute_difference_as_percent_of_the_mean_size": 4.1, "mean_absolute_difference_in_changes_between_members_as_percent_of_their_mean_size": 40.8}, "rev-vdW-DF2 against r²SCAN+rVV10": {"on_each_member's_sign": {"agree": 4, "disagree": 0}, "on_each_pair's_order": {"agree": 6, "disagree": 0}, "mean_difference": 0.0325, "mean_absolute_difference_as_percent_of_the_mean_size": 21.6, "mean_absolute_difference_in_changes_between_members_as_percent_of_their_mean_size": 192.5}, "ωB97M-V against r²SCAN+rVV10": {"on_each_member's_sign": {"agree": 4, "disagree": 0}, "on_each_pair's_order": {"agree": 5, "disagree": 0, "too_close_to_tell": 1}, "mean_difference": 0.117, "mean_absolute_difference_as_percent_of_the_mean_size": 10.3, "mean_absolute_difference_in_changes_between_members_as_percent_of_their_mean_size": 47.5}, "RPBE against r²SCAN+rVV10": {"on_each_member's_sign": {"agree": 4, "disagree": 0}, "on_each_pair's_order": {"agree": 4, "disagree": 2}, "mean_difference": 1.59, "mean_absolute_difference_as_percent_of_the_mean_size": 139.1, "mean_absolute_difference_in_changes_between_members_as_percent_of_their_mean_size": 164.2}}}, {"quantity": "the saddle's energy from the gas, in eV", "methods_and_checks": ["Plane-wave PAW DFT on slabs in the DFT code, with no zero-point terms. A learned potential proposed the structures, r²SCAN+rVV10 converged them, and any other method is a single point on those. This sort of step missed our check against measurements. Against 4 measured apparent activation energies, of silanes with silica's OH and of water with Al–CH₃, with zero-point terms added, r²SCAN+rVV10 was off by 0.27 eV on average (31% of their mean size), and too low in 2. On the same structures the error was 0.26 eV (30%) in HSE06-D3(BJ), 0.28 eV (33%) in rev-vdW-DF2, 0.48 eV (56%) in RPBE. Of 5 differences over 0.3 eV between those cases, r²SCAN+rVV10 had the right sign in 3, and was off by 0.45 eV (55%) on average. One reference was measured in supercritical CO₂, and one is our slope through two measured rates. No barrier of a metal precursor, or on a nitride, was checked. As a rough test of energies, one molecule's ligand exchanges in r²SCAN+rVV10 released this share of a whole cycle's measured heat, which includes the film's condensation: 72% for Al₂O₃. RPBE has no dispersion term, so can put a state that dispersion binds, as it does a large adsorbed molecule, far too high. The methods' agreement is therefore also counted without it."], "members": [{"member": "Co", "note": "Its own record lists a doubt. Its largest rise ends at a product far above its lowest.", "r²SCAN+rVV10": -0.81, "HSE06-D3(BJ)": -0.88, "rev-vdW-DF2": -0.33, "RPBE": 3.1, "ωB97M-V": -0.99}, {"member": "Fe", "note": "Its own record lists a doubt.", "r²SCAN+rVV10": -0.98, "HSE06-D3(BJ)": -1.18, "rev-vdW-DF2": -0.58, "RPBE": 2.65, "ωB97M-V": -1.18}, {"member": "Mn", "note": "Its own record lists a doubt.", "r²SCAN+rVV10": -1.05, "HSE06-D3(BJ)": -1.3, "rev-vdW-DF2": -0.73, "RPBE": 2.49, "ωB97M-V": -1.29}, {"member": "Ni", "note": "Its own record lists a doubt. Its path starts with a bond already parted, so its barrier may be only a later part's. Its largest rise ends at a product far above its lowest.", "r²SCAN+rVV10": -0.88, "HSE06-D3(BJ)": -0.91, "rev-vdW-DF2": -0.46, "RPBE": 2.71, "ωB97M-V": -1.02}], "agreement": {"margin": 0.03, "all methods but RPBE": {"on_each_member's_sign": {"agree": 4, "disagree": 0}, "on_each_pair's_order": {"agree": 5, "disagree": 0, "too_close_to_tell": 1}}, "all methods": {"on_each_member's_sign": {"agree": 0, "disagree": 4}, "on_each_pair's_order": {"agree": 5, "disagree": 0, "too_close_to_tell": 1}}, "HSE06-D3(BJ) against r²SCAN+rVV10": {"on_each_member's_sign": {"agree": 4, "disagree": 0}, "on_each_pair's_order": {"agree": 5, "disagree": 0, "too_close_to_tell": 1}, "mean_difference": -0.137, "mean_absolute_difference_as_percent_of_the_mean_size": 14.8, "mean_absolute_difference_in_changes_between_members_as_percent_of_their_mean_size": 96.3}, "rev-vdW-DF2 against r²SCAN+rVV10": {"on_each_member's_sign": {"agree": 4, "disagree": 0}, "on_each_pair's_order": {"agree": 6, "disagree": 0}, "mean_difference": 0.405, "mean_absolute_difference_as_percent_of_the_mean_size": 43.5, "mean_absolute_difference_in_changes_between_members_as_percent_of_their_mean_size": 61.0}, "ωB97M-V against r²SCAN+rVV10": {"on_each_member's_sign": {"agree": 4, "disagree": 0}, "on_each_pair's_order": {"agree": 5, "disagree": 0, "too_close_to_tell": 1}, "mean_difference": -0.19, "mean_absolute_difference_as_percent_of_the_mean_size": 20.4, "mean_absolute_difference_in_changes_between_members_as_percent_of_their_mean_size": 39.0}, "RPBE against r²SCAN+rVV10": {"on_each_member's_sign": {"agree": 0, "disagree": 4}, "on_each_pair's_order": {"agree": 6, "disagree": 0}, "mean_difference": 3.67, "mean_absolute_difference_as_percent_of_the_mean_size": 394.4, "mean_absolute_difference_in_changes_between_members_as_percent_of_their_mean_size": 140.2}}}, {"quantity": "the adsorption energy, in eV", "methods_and_checks": ["Plane-wave PAW DFT on slabs in the DFT code, with no zero-point terms. A learned potential proposed the structures, r²SCAN+rVV10 converged them, and any other method is a single point on those. This sort of step missed our check against measurements. Against 4 measured apparent activation energies, of silanes with silica's OH and of water with Al–CH₃, with zero-point terms added, r²SCAN+rVV10 was off by 0.27 eV on average (31% of their mean size), and too low in 2. On the same structures the error was 0.26 eV (30%) in HSE06-D3(BJ), 0.28 eV (33%) in rev-vdW-DF2, 0.48 eV (56%) in RPBE. Of 5 differences over 0.3 eV between those cases, r²SCAN+rVV10 had the right sign in 3, and was off by 0.45 eV (55%) on average. One reference was measured in supercritical CO₂, and one is our slope through two measured rates. No barrier of a metal precursor, or on a nitride, was checked. As a rough test of energies, one molecule's ligand exchanges in r²SCAN+rVV10 released this share of a whole cycle's measured heat, which includes the film's condensation: 72% for Al₂O₃. RPBE has no dispersion term, so can put a state that dispersion binds, as it does a large adsorbed molecule, far too high. The methods' agreement is therefore also counted without it."], "members": [{"member": "Co", "note": "Its own record lists a doubt. Its largest rise ends at a product far above its lowest.", "r²SCAN+rVV10": -1.25, "HSE06-D3(BJ)": -1.43, "rev-vdW-DF2": -0.94, "RPBE": 1.94, "ωB97M-V": -1.47}, {"member": "Fe", "note": "Its own record lists a doubt.", "r²SCAN+rVV10": -1.29, "HSE06-D3(BJ)": -1.52, "rev-vdW-DF2": -0.86, "RPBE": 2.11, "ωB97M-V": -1.61}, {"member": "Mn", "note": "Its own record lists a doubt.", "r²SCAN+rVV10": -1.43, "HSE06-D3(BJ)": -1.69, "rev-vdW-DF2": -1.14, "RPBE": 1.7, "ωB97M-V": -1.69}, {"member": "Ni", "note": "Its own record lists a doubt. Its path starts with a bond already parted, so its barrier may be only a later part's. Its largest rise ends at a product far above its lowest.", "r²SCAN+rVV10": -1.48, "HSE06-D3(BJ)": -1.44, "rev-vdW-DF2": -1.82, "RPBE": 1.08, "ωB97M-V": -1.51}], "agreement": {"margin": 0.03, "all methods but RPBE": {"on_each_member's_sign": {"agree": 4, "disagree": 0}, "on_each_pair's_order": {"agree": 2, "disagree": 3, "too_close_to_tell": 1}}, "all methods": {"on_each_member's_sign": {"agree": 0, "disagree": 4}, "on_each_pair's_order": {"agree": 2, "disagree": 3, "too_close_to_tell": 1}}, "HSE06-D3(BJ) against r²SCAN+rVV10": {"on_each_member's_sign": {"agree": 4, "disagree": 0}, "on_each_pair's_order": {"agree": 3, "disagree": 2, "too_close_to_tell": 1}, "mean_difference": -0.157, "mean_absolute_difference_as_percent_of_the_mean_size": 13.0, "mean_absolute_difference_in_changes_between_members_as_percent_of_their_mean_size": 114.5}, "rev-vdW-DF2 against r²SCAN+rVV10": {"on_each_member's_sign": {"agree": 4, "disagree": 0}, "on_each_pair's_order": {"agree": 5, "disagree": 1}, "mean_difference": 0.173, "mean_absolute_difference_as_percent_of_the_mean_size": 25.1, "mean_absolute_difference_in_changes_between_members_as_percent_of_their_mean_size": 280.7}, "ωB97M-V against r²SCAN+rVV10": {"on_each_member's_sign": {"agree": 4, "disagree": 0}, "on_each_pair's_order": {"agree": 4, "disagree": 2}, "mean_difference": -0.208, "mean_absolute_difference_as_percent_of_the_mean_size": 15.2, "mean_absolute_difference_in_changes_between_members_as_percent_of_their_mean_size": 109.6}, "RPBE against r²SCAN+rVV10": {"on_each_member's_sign": {"agree": 0, "disagree": 4}, "on_each_pair's_order": {"agree": 5, "disagree": 1}, "mean_difference": 3.07, "mean_absolute_difference_as_percent_of_the_mean_size": 225.3, "mean_absolute_difference_in_changes_between_members_as_percent_of_their_mean_size": 310.8}}}, {"quantity": "the reaction energy, in eV", "methods_and_checks": ["Plane-wave PAW DFT on slabs in the DFT code, with no zero-point terms. A learned potential proposed the structures, r²SCAN+rVV10 converged them, and any other method is a single point on those. This sort of step missed our check against measurements. Against 4 measured apparent activation energies, of silanes with silica's OH and of water with Al–CH₃, with zero-point terms added, r²SCAN+rVV10 was off by 0.27 eV on average (31% of their mean size), and too low in 2. On the same structures the error was 0.26 eV (30%) in HSE06-D3(BJ), 0.28 eV (33%) in rev-vdW-DF2, 0.48 eV (56%) in RPBE. Of 5 differences over 0.3 eV between those cases, r²SCAN+rVV10 had the right sign in 3, and was off by 0.45 eV (55%) on average. One reference was measured in supercritical CO₂, and one is our slope through two measured rates. No barrier of a metal precursor, or on a nitride, was checked. As a rough test of energies, one molecule's ligand exchanges in r²SCAN+rVV10 released this share of a whole cycle's measured heat, which includes the film's condensation: 72% for Al₂O₃. RPBE has no dispersion term, so can put a state that dispersion binds, as it does a large adsorbed molecule, far too high. The methods' agreement is therefore also counted without it."], "members": [{"member": "Co", "note": "Its own record lists a doubt. Its largest rise ends at a product far above its lowest.", "r²SCAN+rVV10": -0.61, "HSE06-D3(BJ)": -0.82, "rev-vdW-DF2": -0.31, "RPBE": 0.76, "ωB97M-V": -0.73}, {"member": "Fe", "note": "Its own record lists a doubt.", "r²SCAN+rVV10": -0.7, "HSE06-D3(BJ)": -0.97, "rev-vdW-DF2": -0.38, "RPBE": 0.59, "ωB97M-V": -0.89}, {"member": "Mn", "note": "Its own record lists a doubt.", "r²SCAN+rVV10": -0.81, "HSE06-D3(BJ)": -1.01, "rev-vdW-DF2": -0.55, "RPBE": 0.49, "ωB97M-V": -0.95}, {"member": "Ni", "note": "Its own record lists a doubt. Its path starts with a bond already parted, so its barrier may be only a later part's. Its largest rise ends at a product far above its lowest.", "r²SCAN+rVV10": -0.68, "HSE06-D3(BJ)": -0.82, "rev-vdW-DF2": -0.27, "RPBE": 0.75, "ωB97M-V": -0.84}], "agreement": {"margin": 0.03, "all methods but RPBE": {"on_each_member's_sign": {"agree": 4, "disagree": 0}, "on_each_pair's_order": {"agree": 4, "disagree": 1, "too_close_to_tell": 1}}, "all methods": {"on_each_member's_sign": {"agree": 0, "disagree": 4}, "on_each_pair's_order": {"agree": 4, "disagree": 1, "too_close_to_tell": 1}}, "HSE06-D3(BJ) against r²SCAN+rVV10": {"on_each_member's_sign": {"agree": 4, "disagree": 0}, "on_each_pair's_order": {"agree": 4, "disagree": 0, "too_close_to_tell": 2}, "mean_difference": -0.205, "mean_absolute_difference_as_percent_of_the_mean_size": 29.3, "mean_absolute_difference_in_changes_between_members_as_percent_of_their_mean_size": 64.5}, "rev-vdW-DF2 against r²SCAN+rVV10": {"on_each_member's_sign": {"agree": 4, "disagree": 0}, "on_each_pair's_order": {"agree": 4, "disagree": 1, "too_close_to_tell": 1}, "mean_difference": 0.323, "mean_absolute_difference_as_percent_of_the_mean_size": 46.1, "mean_absolute_difference_in_changes_between_members_as_percent_of_their_mean_size": 75.8}, "ωB97M-V against r²SCAN+rVV10": {"on_each_member's_sign": {"agree": 4, "disagree": 0}, "on_each_pair's_order": {"agree": 5, "disagree": 0, "too_close_to_tell": 1}, "mean_difference": -0.152, "mean_absolute_difference_as_percent_of_the_mean_size": 21.8, "mean_absolute_difference_in_changes_between_members_as_percent_of_their_mean_size": 37.1}, "RPBE against r²SCAN+rVV10": {"on_each_member's_sign": {"agree": 0, "disagree": 4}, "on_each_pair's_order": {"agree": 4, "disagree": 0, "too_close_to_tell": 2}, "mean_difference": 1.35, "mean_absolute_difference_as_percent_of_the_mean_size": 192.5, "mean_absolute_difference_in_changes_between_members_as_percent_of_their_mean_size": 79.0}}}]}